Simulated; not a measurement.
{"formula": "YNbO2(SeO3)2", "space_group": "Cmce", "property": "surface energy and band edges", "of": {"face": "(1 1 1)", "termination": "O (out of OSe), with half a plane of O at 0.12 Å, half a plane of O at 0.48 Å, O (out of OSe) at 0.79 Å, half a plane of Nb at 1.20 Å, O at 1.33 Å, O at 1.48 Å, Se (out of OSe) at 1.68 Å, half a plane of O at 1.91 Å, half a plane of O at 2.25 Å, Se (out of OSe) at 2.38 Å and Y2O at 2.56 Å beneath it as cut"}, "method": {"name": "r²SCAN on a slab", "program": "dft"}, "notes": ["The cut isn't flat, but goes round some atoms.", "The cut breaks 6.5 Y–O (2.39 to 2.40 Å), 3.3 Nb–O (1.96 to 2.19 Å) and 1.6 Se–O (1.72 Å) bonds per nm², for the two new faces together.", "The slab is bare and stoichiometric. A learned potential (PET-OMat) chose its cut and starting positions, from which r²SCAN relaxed it, with its middle held.", "The remaining notes are on the crystal's structure and ground state.", "The gap in r²SCAN is typically 20 to 30% too narrow, by our tests."], "caution": "Some of these results are doubtful; see the notes after them.", "structure": {"cell": {"a": 7.582, "b": 7.964, "c": 21.573}, "sites": [["Y", "8d", 0.246, 0, 0], ["Nb", "8e", 0.25, -0.0016, 0.25], ["Se", "8f", 0, 0.147, 0.1326], ["Se", "8f", 0, 0.1851, 0.4026], ["O", "8e", 0.25, 0.2729, 0.25], ["O", "8f", 0, 0.0138, 0.5655], ["O", "8f", 0, 0.0241, 0.2713], ["O", "8f", 0, 0.0753, 0.0581], ["O", "16g", 0.1759, 0.0295, 0.1581], ["O", "16g", 0.1753, 0.2469, 0.9459]], "relaxed_in": "r²SCAN", "starting_structure": "a calculated one from the Materials Cloud three-dimensional crystals database, as copied in the data set Massive Atomic Diversity", "slab": {"atoms": 144, "thickness_A": 16.0, "surface_cell": {"a": 5.5, "b": 22.26, "gamma": 89.3}}}, "values": {"surface_energy_J_per_m2": null, "ionisation_energy_eV": null, "electron_affinity_eV": null}, "ground_state": {"method": "r²SCAN", "program": "dft", "energy_above_hull_meV_per_atom": 0, "magnetic_order": "none"}, "notes_on_the_results": {"notes": ["More than 3.5 Å below the face, neighbouring atoms move 0.5 Å against each other as the slab relaxes, so it may no longer be a piece of this crystal. So its figures are unreliable, and none is given as a value."], "on_the_method": {"known_error": "None applies, since it gives no value."}}, "run_times": {"this_property": ["The learned potential PET-OMat, first guess at the structure, which DFT may not use (48 atoms): 14 s on 4 vCPUs (AMD EPYC).", "The learned potential PET-OMat, screening and relaxations of candidate slabs, 4 runs: from 4.2 min (at most 128 atoms, 1 face) to 20 min (at most 200 atoms, 11 faces) on 16 vCPUs (AMD EPYC), summing to 35 min.", "r²SCAN relaxation in a fixed cell, 7 runs (cell with vacuum): from 42 s (96 atoms, 3 k-points, 8 steps) to 5.8 min (144 atoms, 14 k-points, 9 steps) on 16 vCPUs (AMD EPYC), summing to 15 min.", "r²SCAN single point, 12 runs: from 20 s (96 atoms, 3 k-points, cell with vacuum) to 11 min (144 atoms, 30 k-points, cell with vacuum) on 16 vCPUs (AMD EPYC), summing to 28 min.", "r²SCAN single point, 3 runs (48 atoms): from 24 s (21 k-points) to 36 s (20 k-points) on 4 vCPUs (AMD EPYC), summing to 92 s.", "r²SCAN single point with band energies, 3 runs (cell with vacuum): from 2.5 min (144 atoms, 4 k-points, bands at 14 k-points) to 7.2 min (144 atoms, 30 k-points, bands at 14 k-points) on 16 vCPUs (AMD EPYC), summing to 12 min.", "r²SCAN single point with band energies, 2 runs (48 atoms, bands at 1 k-point): 15 s (15 k-points) and 20 s (18 k-points) on 4 vCPUs (AMD EPYC).", "HSE06 single point with band energies (48 atoms, 18 k-points, bands at 1 k-point): 42 s on 32 vCPUs (AMD EPYC).", "HSE06 single point, 2 runs (cell with vacuum): 2.5 min (96 atoms, 3 k-points) and 4.2 min (144 atoms, 2 k-points) on 16 vCPUs (AMD EPYC).", "Together these used 27 vCPU-hours.", "These runs were for 4 cuts of its faces together."]}}